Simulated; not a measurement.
{"material": "amorphous SiO₂/largely crystalline HfO₂ with an oxide layer of Ac, at 10.9×10¹⁴ cations/cm²", "family": "thinner and thicker dipole layers between amorphous silica and largely crystalline hafnia", "design": {"dopant": "Ac", "codopant": null, "share": 50, "cations": 12}, "added_cations_1e14_per_cm2": {"Ac": 10.88}, "method": "Learned potentials made this structure. NEP89 quenched the two films, and PET-MAD relaxed them, and then, with every mass set to 25 u, melted the middle of the stack at 5000 K, held it at 3200 K for 4.5 ps, cooled it to 1400 K in 9 ps and then to 100 K, and relaxed it. r²SCAN at 500 eV (PAW, Γ point, dipole correction) then relaxed it for up to 12 steps, towards 0.12 eV/Å. Atoms tagged 0 stayed where the potentials put them, and those tagged 2 moved as one body. The undoped stacks' and crystalline oxides' values were calculated beforehand in the DFT code, with the same PAW files. A threshold shift is the vacuum step of a blank, which is the same stack with a layer of HfO₂, less this stack's. The blank's layer has as many cations as this one. What HSE06 adds to the blank is taken from a blank with eight. No cell was tested for whether bonds still join the silica to the hafnia.", "check_against_measurements": "At this dose the method failed its check. With La, Al and Y, mean shifts from the blank were 0.37 V off, where predicting no shift gives 0.29, though the three came out in the measured order. From the stack with no layer, which wasn't the check's zero, they were 0.20 V off. The measured values were interpolated or scaled from other doses, and the other elements and quantities are unchecked at this one. No measured shift was compared for Ac.", "limits": "There is no silicon channel, gate metal or fixed charge, and the layer was put at the interface by hand. The potentials have no explicit long-range electrostatics. PET-MAD's energies favour large dipoles more than r²SCAN's do, so it probably exaggerates differences between layers. The slab's free faces can set its gap. The melt's height is fixed by an assumed volume for each oxide, which the added thickness mostly repeats.", "note": "This is one small glass. Its step scatters from glass to glass by 0.6 to 1.2 V, depending on the layer, so only the mean of many is a prediction. A state's shares are as the DFT code divides it among the atoms, and another division would give other shares.", "zero_of_the_shifts": "The blank only adds HfO₂ to HfO₂, which should shift nothing, yet its vacuum step lies 0.41 ± 0.05 V from that of the stack with no layer, for an unknown cause. So the zero of these shifts is unsure by about that much, and those from the blank were mostly more negative than the measured ones.", "threshold_shift_of_all_cells_V": {"mean": -0.761, "standard_error": 0.081, "cells": 127, "mean_from_the_stack_with_no_layer": -0.349}, "r2SCAN": {"vacuum_step_hafnia_less_silica_eV": -0.292, "slab_gap_eV": 4.136, "highest_filled_state_shares": {"O": 0.93, "Si": 0.01, "Hf": 0.01, "Ac": 0.05}, "lowest_empty_state_shares": {"O": 0.39, "Si": 0.0, "Hf": 0.6, "Ac": 0.01}, "threshold_shift_V": -1.273, "largest_force_left_eV_per_angstrom": 0.094, "dopants": {"Ac": {"effective_coordination_number": 6.24, "oxygen_bond_angstrom": 2.568, "share_of_its_oxygens_on_Si": 0.52, "share_of_its_oxygens_on_Hf": 0.5}}, "Si_O_Si_bridges": 37, "oxygens_on_one_Si": 22, "O_O_bonds": 0}, "structure_from_the_learned_potentials": {"cell_angstrom": [10.5, 10.5, 32.0], "elements": "O O O O O O Si O O O O O Si Si O O Si O O Si O O Si Si O O O Si O Si Si O O O O O Si O O O Si O O Si Si Si O Si Si Si Si Si O O Si Si O O O O O Si O O Si O O O O O O O Hf O Hf Hf O Hf Hf Hf O Hf O O O O O O O Hf Hf O Hf Hf O O O O Hf O O O Hf O O O O Hf O O O O O Hf O O O Hf Hf Hf O Hf O O O Hf Hf O O O O O O O O O O Hf Hf O O O Hf O O Ac Ac O O O O Ac O O O O O O Ac Ac Ac Ac Ac Ac O O O O Ac O Ac O O Ac", "tags": "110111010000111101000011111101010110011010100010111110011111100110000001211121212222122121212111212211212112111221112111122221221122122221211122111111111111111111111111111111", "positions_angstrom": [[2.676, 4.611, 13.583], [2.781, 9.898, 13.114], [5.738, 10.232, 6.552], [4.324, 9.858, 19.443], [7.824, 4.126, 13.963], [2.193, 1.728, 9.772], [6.43, 6.566, 7.781], [8.778, 1.437, 14.503], [1.25, 0.537, 7.665], [0.655, 1.933, 5.545], [3.642, 8.702, 6.991], [6.142, 5.999, 9.302], [5.09, 6.806, 16.092], [4.11, 7.419, 10.916], [10.051, 1.335, 9.386], [4.156, 0.646, 11.135], [0.728, 7.141, 8.182], [9.142, 9.681, 16.519], [9.621, 7.134, 5.635], [8.644, 1.46, 8.52], [10.139, 5.967, 7.939], [3.02, 0.403, 5.872], [7.52, 0.92, 19.327], [10.486, 8.835, 16.173], [6.501, 4.196, 11.208], [7.447, 7.107, 13.957], [7.524, 6.796, 11.339], [10.042, 4.862, 12.172], [0.461, 9.756, 5.44], [4.228, 10.051, 12.375], [0.999, 1.764, 8.702], [4.937, 6.139, 11.529], [2.16, 6.698, 7.529], [0.853, 7.383, 9.754], [7.67, 2.112, 12.278], [4.944, 6.432, 7.066], [1.363, 0.512, 6.049], [7.758, 2.408, 9.569], [8.562, 8.998, 12.742], [7.773, 0.113, 8.294], [3.222, 0.448, 9.825], [8.379, 9.39, 6.123], [9.029, 4.12, 11.176], [7.14, 9.61, 7.18], [4.124, 10.233, 6.93], [3.674, 7.267, 7.701], [4.169, 6.784, 14.764], [10.28, 2.947, 6.53], [8.333, 7.401, 12.636], [6.389, 5.784, 10.844], [1.523, 8.369, 10.819], [7.756, 3.133, 11.015], [1.755, 2.17, 12.795], [0.056, 8.493, 7.586], [9.87, 8.713, 6.133], [7.686, 2.517, 13.927], [0.537, 8.821, 11.945], [2.624, 7.363, 11.572], [5.211, 10.4, 13.595], [1.044, 4.621, 11.538], [10.202, 7.504, 15.297], [9.252, 5.818, 6.583], [8.962, 2.128, 7.068], [4.798, 8.723, 11.561], [1.522, 3.73, 12.886], [9.746, 4.379, 5.939], [3.961, 7.389, 9.296], [6.796, 8.162, 7.844], [7.65, 5.815, 6.988], [4.055, 0.388, 8.423], [0.745, 3.134, 7.845], [2.32, 9.595, 10.078], [5.286, 6.697, 25.03], [8.869, 1.902, 22.797], [4.817, 0.205, 21.193], [10.407, 6.682, 21.913], [5.285, 2.813, 26.503], [7.144, 7.903, 22.414], [3.535, 4.109, 26.133], [3.449, 7.708, 22.036], [1.786, 2.814, 26.506], [7.037, 9.36, 26.131], [0.036, 0.33, 24.745], [7.035, 2.86, 24.549], [4.375, 6.779, 17.538], [5.288, 8.065, 26.501], [5.285, 0.006, 26.555], [0.695, 8.342, 17.598], [3.534, 2.858, 24.548], [1.979, 2.695, 19.604], [3.536, 9.36, 26.131], [8.421, 7.186, 18.134], [7.033, 4.109, 26.133], [0.145, 2.995, 22.403], [8.256, 3.78, 17.074], [0.443, 1.939, 20.754], [3.536, 0.332, 24.741], [3.53, 1.788, 20.74], [8.784, 6.696, 25.031], [0.039, 8.11, 24.545], [5.367, 6.94, 22.788], [8.718, 6.724, 22.97], [0.036, 9.357, 26.132], [5.202, 1.496, 22.878], [3.537, 5.582, 24.744], [0.454, 10.062, 19.424], [5.135, 3.989, 22.277], [1.785, 6.696, 25.029], [6.605, 1.378, 20.656], [0.626, 3.554, 18.252], [10.077, 4.725, 21.717], [8.786, 8.065, 26.502], [8.785, 0.006, 26.56], [6.973, 2.596, 22.377], [6.243, 9.351, 21.491], [9.568, 8.51, 21.318], [0.036, 2.857, 24.551], [9.645, 8.457, 19.182], [2.411, 9.787, 18.655], [3.486, 2.894, 22.455], [8.667, 2.036, 19.229], [5.287, 1.446, 25.031], [3.537, 8.109, 24.546], [1.785, 5.255, 26.556], [5.285, 5.256, 26.558], [2.115, 3.681, 16.628], [1.786, 1.446, 25.033], [8.787, 2.815, 26.506], [1.723, 5.543, 16.246], [2.112, 3.899, 21.425], [8.782, 5.255, 26.559], [7.034, 5.582, 24.743], [1.756, 6.896, 22.761], [7.039, 8.11, 24.546], [1.785, 8.064, 26.5], [7.038, 0.334, 24.743], [1.786, 0.005, 26.559], [5.785, 5.371, 20.958], [0.035, 4.11, 26.135], [1.76, 1.725, 22.979], [7.133, 6.858, 20.701], [10.488, 6.606, 19.865], [8.788, 1.447, 25.034], [0.033, 5.582, 24.745], [9.684, 6.395, 12.6], [6.143, 8.246, 18.735], [5.063, 4.383, 13.88], [7.501, 4.164, 21.416], [4.144, 6.503, 20.503], [0.898, 9.782, 15.177], [5.957, 5.391, 15.94], [5.737, 3.227, 17.435], [3.391, 9.68, 22.17], [3.877, 3.099, 15.811], [6.214, 4.759, 19.155], [2.329, 1.251, 18.211], [0.013, 4.105, 13.587], [6.275, 2.264, 14.693], [0.182, 0.338, 12.973], [2.333, 6.34, 18.701], [3.116, 0.557, 15.342], [7.194, 9.623, 14.684], [9.666, 1.707, 16.985], [0.805, 10.172, 21.788], [6.604, 0.987, 17.977], [6.127, 8.065, 16.216], [3.132, 9.355, 16.91], [3.184, 3.952, 18.443], [8.827, 4.609, 19.387], [1.17, 2.195, 15.72], [1.86, 6.97, 14.183], [8.058, 9.861, 19.374], [2.241, 8.301, 20.317], [8.479, 5.767, 15.733]]}, "structure_after_r2SCAN": {"cell_angstrom": [10.5, 10.5, 32.0], "elements": "O O O O O O Si O O O O O Si Si O O Si O O Si O O Si Si O O O Si O Si Si O O O O O Si O O O Si O O Si Si Si O Si Si Si Si Si O O Si Si O O O O O Si O O Si O O O O O O O Hf O Hf Hf O Hf Hf Hf O Hf O O O O O O O Hf Hf O Hf Hf O O O O Hf O O O Hf O O O O Hf O O O O O Hf O O O Hf Hf Hf O Hf O O O Hf Hf O O O O O O O O O O Hf Hf O O O Hf O O Ac Ac O O O O Ac O O O O O O Ac Ac Ac Ac Ac Ac O O O O Ac O Ac O O Ac", "tags": "110111010000111101000011111101010110011010100010111110011111100110000001211121212222122121212111212211212112111221112111122221221122122221211122111111111111111111111111111111", "positions_angstrom": [[2.772, 4.748, 13.606], [2.933, 9.812, 13.056], [5.738, 10.232, 6.552], [4.532, 9.996, 19.267], [7.914, 4.124, 13.861], [2.201, 1.726, 9.756], [6.43, 6.566, 7.781], [8.942, 1.466, 14.455], [1.25, 0.537, 7.665], [0.655, 1.933, 5.545], [3.642, 8.702, 6.991], [6.142, 5.999, 9.302], [5.366, 6.873, 16.047], [4.174, 7.402, 10.903], [10.057, 1.309, 9.364], [4.2, 0.651, 11.098], [0.728, 7.141, 8.182], [9.329, 9.724, 16.676], [9.621, 7.134, 5.635], [8.644, 1.46, 8.52], [10.139, 5.967, 7.939], [3.02, 0.403, 5.872], [7.816, 0.944, 19.219], [10.652, 8.989, 16.096], [6.646, 4.236, 11.193], [7.555, 7.115, 13.83], [7.6, 6.878, 11.216], [10.19, 4.93, 12.082], [0.461, 9.756, 5.44], [4.358, 10.023, 12.311], [0.999, 1.764, 8.702], [5.019, 6.139, 11.518], [2.16, 6.698, 7.529], [0.867, 7.404, 9.745], [7.876, 2.105, 12.209], [4.944, 6.432, 7.066], [1.363, 0.512, 6.049], [7.803, 2.457, 9.53], [8.624, 9.07, 12.617], [7.773, 0.113, 8.294], [3.233, 0.442, 9.832], [8.379, 9.39, 6.123], [9.202, 4.128, 11.079], [7.14, 9.61, 7.18], [4.124, 10.233, 6.93], [3.674, 7.267, 7.701], [4.481, 6.871, 14.69], [10.28, 2.947, 6.53], [8.426, 7.47, 12.526], [6.48, 5.816, 10.833], [1.574, 8.363, 10.829], [7.896, 3.176, 10.993], [1.898, 2.258, 12.816], [0.056, 8.493, 7.586], [9.87, 8.713, 6.133], [7.817, 2.517, 13.881], [0.633, 8.84, 11.974], [2.69, 7.352, 11.541], [5.375, 10.418, 13.468], [1.197, 4.637, 11.491], [10.36, 7.721, 15.136], [9.252, 5.818, 6.583], [8.962, 2.128, 7.068], [4.899, 8.721, 11.447], [1.65, 3.832, 12.913], [9.746, 4.379, 5.939], [3.961, 7.389, 9.296], [6.796, 8.162, 7.844], [7.65, 5.815, 6.988], [4.055, 0.388, 8.423], [0.745, 3.134, 7.845], [2.334, 9.591, 10.037], [5.615, 6.81, 24.892], [9.185, 1.971, 22.692], [5.076, 0.291, 21.02], [10.735, 6.799, 21.79], [5.614, 2.926, 26.365], [7.483, 7.996, 22.243], [3.864, 4.222, 25.995], [3.804, 7.838, 21.89], [2.115, 2.926, 26.368], [7.366, 9.473, 25.993], [0.365, 0.443, 24.607], [7.364, 2.972, 24.411], [4.587, 6.952, 17.459], [5.617, 8.178, 26.363], [5.614, 0.118, 26.417], [1.01, 8.453, 17.429], [3.863, 2.971, 24.41], [2.29, 2.795, 19.435], [3.865, 9.472, 25.993], [8.729, 7.191, 18.046], [7.362, 4.222, 25.995], [0.43, 3.086, 22.243], [8.546, 3.822, 16.928], [0.749, 2.057, 20.608], [3.865, 0.444, 24.604], [3.821, 1.88, 20.587], [9.113, 6.808, 24.893], [0.368, 8.222, 24.407], [5.726, 7.002, 22.705], [9.043, 6.818, 22.862], [0.365, 9.47, 25.994], [5.496, 1.558, 22.75], [3.866, 5.694, 24.606], [0.763, 10.127, 19.264], [5.479, 4.038, 22.16], [2.114, 6.808, 24.891], [6.907, 1.39, 20.566], [0.95, 3.759, 18.185], [10.428, 4.842, 21.61], [9.115, 8.177, 26.364], [9.114, 0.119, 26.422], [7.278, 2.65, 22.222], [6.352, 9.282, 21.284], [9.857, 8.611, 21.216], [0.366, 2.97, 24.413], [9.924, 8.549, 19.009], [2.678, 9.861, 18.382], [3.794, 2.99, 22.291], [8.921, 2.099, 19.119], [5.616, 1.559, 24.893], [3.866, 8.221, 24.408], [2.114, 5.368, 26.418], [5.614, 5.368, 26.42], [2.379, 3.907, 16.508], [2.114, 1.558, 24.895], [9.116, 2.927, 26.368], [1.969, 5.781, 16.231], [2.471, 4.032, 21.253], [9.111, 5.368, 26.421], [7.363, 5.694, 24.606], [2.099, 7.025, 22.636], [7.368, 8.223, 24.408], [2.114, 8.176, 26.362], [7.367, 0.446, 24.605], [2.116, 0.117, 26.421], [6.132, 5.426, 20.847], [0.364, 4.222, 25.997], [2.074, 1.862, 22.854], [7.501, 6.894, 20.605], [10.794, 6.731, 19.764], [9.117, 1.559, 24.896], [0.362, 5.694, 24.607], [9.765, 6.454, 12.437], [6.408, 8.316, 18.666], [5.243, 4.511, 13.852], [7.847, 4.204, 21.291], [4.535, 6.626, 20.402], [0.929, 10.091, 15.144], [6.192, 5.44, 15.937], [6.038, 3.228, 17.324], [3.676, 9.812, 22.06], [4.107, 3.248, 15.683], [6.495, 4.814, 19.055], [2.507, 1.326, 18.05], [0.101, 4.215, 13.53], [6.422, 2.198, 14.632], [0.19, 0.442, 12.859], [2.61, 6.359, 18.72], [3.262, 0.847, 15.093], [7.342, 9.704, 14.654], [9.991, 1.77, 16.898], [1.146, 10.265, 21.6], [6.88, 0.937, 17.891], [6.457, 8.082, 16.174], [3.378, 9.559, 16.597], [3.532, 3.998, 18.298], [9.135, 4.759, 19.214], [1.377, 2.499, 15.601], [2.154, 7.265, 14.217], [8.354, 9.899, 19.371], [2.569, 8.386, 20.228], [8.73, 5.822, 15.569]]}, "run_times": ["melt and quench of 2 cells with the learned potential PET-MAD, 64 runs (174 atoms): 2,699 to 5,147 s each on 4 vCPUs (AMD EPYC, Intel Xeon).", "r²SCAN relaxation, 128 runs (174 atoms): 419 to 4,135 s each on 16 vCPUs (AMD EPYC, Intel Xeon).", "a step, with no result as it stopped with an error, 8 runs: 7 to 9 s each on 16 vCPUs (AMD EPYC, Intel Xeon)."]}